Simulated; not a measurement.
{"formula": "NbS4", "space_group": "C2/c", "property": "large polarons", "method": {"name": "r²SCAN+rVV10, by Fröhlich's model and Feynman's solution of it, from the band masses, the Born charges and the vibrations at Γ, with the response to a field in r²SCAN", "program": "dft", "known_error": "In our tests on six simple semiconductors and halides, the electrons' coupling lay within 20% of the value that follows from measurements in five (listed by Devreese, arXiv:cond-mat/0004497) and was half of it in CuCl (whose measured phonon we took from memory), and holes, edges of d or f bands and compounds of Pb, Bi or Po weren't tested."}, "notes": ["Masses are in electron masses, at the polar phonons' energy from each band edge, and α is the Fröhlich coupling. The model leaves out short-range forces, which can trap a carrier whatever its α.", "Here k is in the reciprocal vectors of the cell that is given."], "caution": "Some of these results are doubtful; see the notes after them.", "values": {"electron_frohlich_coupling": 0.152, "electron_polaron_binding_meV": 5.1, "electron_polaron_mass_m_e": 0.65, "hole_frohlich_coupling": null, "hole_polaron_binding_meV": null, "hole_polaron_mass_m_e": null, "mean_longitudinal_polar_phonon_meV": 33}, "structure": {"cell": {"a": 13.261, "b": 10.491, "c": 7.012, "beta": 112.78}, "sites": [["Nb", "8f", 0.133, 0.2516, 0.3828], ["S", "8f", 0.0114, 0.1539, 0.019], ["S", "8f", 0.03, 0.3488, 0.0361], ["S", "8f", 0.2265, 0.3099, 0.7564], ["S", "8f", 0.2474, 0.4407, 0.5558]], "relaxed_in": "r²SCAN+rVV10", "starting_structure": "a guess, made by putting other elements into another crystal's structure, and relaxing or resizing it with learned potentials"}, "ground_state": {"method": "r²SCAN+rVV10", "program": "dft", "energy_above_hull_meV_per_atom": 16, "magnetic_order": "none"}, "notes_on_the_results": {"notes": ["ε∞ is 7.03 and ε₀ is 7.47, and 1/ε∞ − 1/ε₀, as a mean over directions, is 0.00727. The longitudinal polar modes that screen most lie between 11 and 43 meV. One mean stands for them only roughly.", "Electrons, at the zone-boundary point k = (1, 0, 0): the conductivity mass is 0.62, and α uses ⟨√m⟩² = 0.94. Summed over the polar modes, α is 0.15, and with a mean phonon of 33 meV the length √(ħ/2mω) is 11.1 Å. The polaron is bound by 5.1 meV, and its mass is 0.65. With the band's anisotropy, the coupling is taken to add to the polaron's mass as α = 0.21 would in a round band. By direction and band, the masses run from about 0.26 to 5.0 or more, so one mass stands for them only roughly. Another valley at Γ, 0.14 eV further from the gap, is left out.", "Holes, at the zone-boundary point k = (0.5, 0.5, −0.5): the conductivity mass is 0.83, and α uses ⟨√m⟩² = 1.3. Summed over the polar modes, α is 0.16, and with a mean phonon of 32 meV the length √(ħ/2mω) is 9.6 Å. The polaron is bound by 5.3 meV, and its mass is 0.86. With the band's anisotropy, the coupling is taken to add to the polaron's mass as α = 0.25 would in a round band. By direction and band, the masses run from about 0.36 to 10 or more, so one mass stands for them only roughly. None of these numbers for the holes counts as a value, since in r²SCAN+rVV10 another valley at a point near k = (0.3, 0.03, −0.32), or a flat stretch of the band, lies within 0.05 eV of their edge, and the model leaves that out.", "With so narrow a calculated gap, ε∞ and a light band's mass can be far off, and the polarons' values with them.", "The remaining notes are on the crystal's structure and ground state.", "Learned potentials relaxed some other structures of this formula and put them higher, and DFT didn't calculate them, so one may still be lower.", "At its size, the gap in r²SCAN+rVV10 is typically 20 to 40% too narrow, by our tests, and can be under half the real one."]}, "run_times": {"this_property": ["r²SCAN+rVV10 finite-difference Γ-point phonons with their ground state (20 atoms, 60 k-points): 4.7 min on 16 vCPUs (AMD EPYC).", "r²SCAN DFPT permittivity and Born charges with their ground state (20 atoms, 60 k-points, further k-points of its own for the field's response): 86 s on 16 vCPUs (AMD EPYC).", "r²SCAN+rVV10 single point with band energies, 4 runs (20 atoms, 24 k-points): from 6 s (bands at 20 k-points) to 26 s (bands at 189 k-points) on 16 vCPUs (AMD EPYC), summing to 58 s.", "r²SCAN+rVV10 single point with band energies, 3 runs (20 atoms, 24 k-points): from 14 s (bands at 1 k-point) to 17 s (bands at 5 k-points) on 4 vCPUs (AMD EPYC), summing to 47 s.", "Together these used 1.9 vCPU-hours."]}}